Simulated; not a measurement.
{"formula": "Mg2SnO4", "space_group": "Imma", "property": "pair of antisites", "of": {"defect": "Mg and Sn on each other's sites", "charge": 0}, "method": {"name": "r²SCAN supercell, relaxed in a fixed cell", "program": "dft", "known_error": "It wasn't checked against measurement; in our tests larger cells changed it by up to 0.52 eV, and may change it by more where the two atoms aren't neighbours or leave their sites."}, "notes": ["Two nearby atoms of unlike elements, from among Mg and Sn, were exchanged in a supercell of 84 atoms that repeats every 10.5 Å, and all atoms were relaxed in the fixed cell.", "Only the neutral defect was calculated, though in a crystal with a gap a charged one may cost less.", "An element's sites are numbered in the order in which the structure lists them.", "The values leave out spin–orbit coupling.", "The remaining notes are on the crystal's structure and ground state.", "The gap in r²SCAN is typically 20 to 30% too narrow, by our tests."], "caution": "The crystal's structure or ground state is in some doubt; see the notes after the results.", "values": {"energy_to_exchange_two_nearby_atoms_eV": 0.68}, "structure": {"cell": {"a": 6.046, "b": 6.216, "c": 8.596}, "sites": [["Mg", "4c", 0.25, 0.25, 0.25], ["Mg", "4e", 0, 0.25, 0.6371], ["Sn", "4a", 0, 0, 0], ["O", "8h", 0, 0.0181, 0.2357], ["O", "8i", 0.2334, 0.25, 0.0037]], "relaxed_in": "r²SCAN", "starting_structure": "a calculated one from the Materials Project"}, "ground_state": {"method": "r²SCAN", "program": "dft", "energy_above_hull_meV_per_atom": 10, "magnetic_order": "none"}, "notes_on_the_results": {"notes": ["The cheapest pair is Mg1–Sn (3.05 Å), whose exchange takes 0.68 eV.", "The mean distance to the atoms that were nearest to each site goes from 2.10 to 2.07 Å with Sn on Mg1's site (6 O) and from 2.08 to 2.12 Å with Mg on Sn's site (6 O, which end at 2.01 to 2.22 Å).", "The crystal's gap in r²SCAN is 3.46 eV, and the swap leaves 4.0 electrons in it, about 0.5 eV above the valence band. Further filled levels lie up to about 0.2 eV above the valence band.", "A learned potential (PET-OMat) gave DFT its first guesses, and found no other low minimum by pushing the atoms around this pair, leaving aside any in which it goes back. Also relaxed: Mg2–Sn (3.49 Å), 0.87 eV higher. A further pair was relaxed only with that potential, which puts Mg2–Sn (3.60 Å) higher, though it can misrank them.", "The remaining notes are on the crystal's structure and ground state.", "The crystal lies 10 meV per atom above another structure of this formula, one from Alexandria in space group P4_122."]}, "run_times": {"this_property": ["The learned potential PET-OMat, relaxations of a supercell with an antisite pair (84 atoms, 3 defect positions): 66 s on 16 vCPUs (AMD EPYC).", "r²SCAN relaxation in a fixed cell, 3 runs (84 atoms, 6 k-points): from 21 s to 24 s (both of those: 4 steps) on 16 vCPUs (AMD EPYC), summing to 67 s.", "r²SCAN single point, 5 runs (84 atoms): from 26 s (6 k-points, spin-polarised) to 65 s (3×3×3 k-mesh) on 16 vCPUs (AMD EPYC), summing to 3.0 min.", "r²SCAN single point, 2 runs (14 atoms): 6 s (36 k-points) and 14 s (162 k-points) on 4 vCPUs (AMD EPYC).", "Together these used 85 vCPU-minutes.", "Its runs, timed or not, include those on the perfect crystal."]}}